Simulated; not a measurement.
{"step": "SiH3N(CH3)2* → N(CH3)2* + SiH3*", "face": "C49-TiSi₂(021)", "about": "Part of a network of reactions for the thermal atomic layer deposition of TiSi2 on itself. The slab was cut from the crystal at rev-vdW-DF2's lattice (a = 3.537, b = 13.585, c = 3.572 Å), and is 8.6 Å thick, with its lowest 56% of atoms held and Si outermost. In rev-vdW-DF2 it had the lowest surface energy, by only 0.1%, of 34 endings of 9 low-index faces that aren't polar, each in its smallest cell, at chemical potentials midway between those of the film's equilibria with its two neighbouring solids. In rev-vdW-DF2's tests of this slab with Cl, CO and an adatom, a finer k-mesh than the energies' moved an energy of adsorption by up to 0.010 eV (0.7%), a wider cell (where the site was the same) by 0.01 eV (0.8%), and more held layers by 0.04 eV (3.3%), where the percentages are of those energies' mean size. By rev-vdW-DF2's static energies this ending would take up more Si even at the film's Si-poor limit, so a lone fragment here binds to a face that would probably be partly covered. The solid TiSi2 of a cycle's reactions is the usual form, against which this one's static energy is -0.015 eV an atom in rev-vdW-DF2. The film is taken to be this form of the crystal, though it may grow in another, or be amorphous.", "method": "Plane-wave PAW DFT in our DFT code. rev-vdW-DF2 made the structures and vibrations, from starts that learned potentials proposed, and r²SCAN+rVV10, optB88-vdW and RPBE are single points on those structures. optB88-vdW is close kin to rev-vdW-DF2, so their agreement shows little, and RPBE has no dispersion, so it binds large fragments too weakly. A star marks what is adsorbed. Each fragment is alone in its cell on a clean face, where a film that grows is crowded and rough. Energies are electronic, with no zero-point energy unless they say so. The slab is Ti30Si60, with its lowest 50 atoms held, in a cell of 1.36 nm² by 25 Å, with a dipole correction. Its k-mesh is 2×2 shifted for structures and 3×3 for energies, which are extrapolated from a Gaussian smearing of 0.2 eV. Each energy had a search for lower electronic states. rev-vdW-DF2's also tested for a magnet, and the other methods have spin only where it found one. Wavenumbers are with the slab held still, so by the reduced mass the stretch of a bond to one of its atoms is too low, by up to about half where that atom is much the lighter. Reactants and products are each at their lowest found, and apart, from runs that aren't among those timed here. For a metal complex that any cycle doses, a whole silane, H2, O2, O3 and N2O, that is only among the forms in which it lands from the gas. Free molecules and solids were relaxed in rev-vdW-DF2 too, in cells and meshes of their own, and each method has one cutoff for them and the slab. Atoms count as bonded within 1.22 times the sum of their covalent radii plus 0.1 Å, and hollows of different stacking aren't told apart.", "search": "The learned potential PET-MAD began 18 scans and 40 guesses with the bonds half made, and refined the lowest, which it also tried at 24 other places. Another learned potential climbed from 32 copies of the lowest tops. DFT tried 2 of the lowest paths, and a lower one may exist. Moves between sites and conformers are taken to be faster than the step. One calculator jumped between all these structures, which is the likely cause of any warning on its trajectory's energy.", "known_errors": ["Against 15 barriers of small molecules on Ru, Rh, Ir and NiAl, derived from measurements (three are those of functionals that match molecular beams, one of them RPBE), the mean absolute error was 0.41 eV (46% of the mean size) in rev-vdW-DF2, 0.50 (55%) in r²SCAN+rVV10, 0.35 (39%) in optB88-vdW and 0.16 (18%) in RPBE. On average rev-vdW-DF2 put the 7 from the gas 0.56 eV (77%) too low, the 5 splittings on the surface 0.29 eV (31%) too low and the 3 recombinations 0.28 eV (22%) too high. In rev-vdW-DF2, 29 differences between them of over 0.2 eV (0.87 on average) were 58% off, and 86% had the right sign. So rev-vdW-DF2 missed our pass mark (0.2 eV and 25%, with differences under 50% off and 85% right in sign). RPBE met it. Trends between faces are barely tested. No measured case had a halogen, a precursor or a large ligand, or was on Mo or a silicide.", "A random 162 steps were searched again on PET-MAD alone, about three times as hard and from another seed. In rev-vdW-DF2 its top was over 0.1 eV lower (about 14% of a typical barrier) in 24, and that much higher in 11. Only 10 of the lower ones were converged saddles that lead to the products, and those were at most 0.5 eV lower.", "As a test of the program alone, VASP made r²SCAN+rVV10 single points on the same structures for 1099 steps of smaller fragments without spin. Its barriers differed from our DFT code's by a mean 0.004 eV (0.6% of their mean size), and by at most 0.03."], "outcome": "The top is a saddle that was converged on DFT's forces, with a negative curvature along its mode. DFT relaxations from its two sides gave the structures before and after it. Those could stop at 0.05 eV/Å, so either may be a shelf and no true minimum.", "reaction_energy_eV": {"rev-vdW-DF2": -0.63, "r²SCAN+rVV10": -0.71, "optB88-vdW": -0.69, "RPBE": -0.65, "range": "0.08 eV, 12% of their mean size (0.08 eV without RPBE)", "signs": "agree"}, "in_rev-vdW-DF2": {"apart": {"SiH3N(CH3)2*": "N to 1 Si; Si to 1 Si and 2 Ti; H to 1 Ti (×2)", "N(CH3)2*": "N to 1 Si and 1 Ti", "SiH3*": "Si to 1 Si and 1 Ti; H to 1 Ti"}, "along_the_path": {"before": {"eV_against_the_top_on_the_structures_mesh": -0.25, "parting_N5–Si10_Å": 2.05, "bonded": "N to 1 Si; Si to 1 Si and 2 Ti; H to 1 Ti (×2)"}, "top": {"eV_against_the_top_on_the_structures_mesh": 0.0, "parting_N5–Si10_Å": 2.83, "bonded": "N to 1 Si; Si to 3 Si and 2 Ti; H to 1 Ti (×2)"}, "after": {"eV_against_the_top_on_the_structures_mesh": -0.02, "parting_N5–Si10_Å": 3.15, "bonded": "N to 1 Si; Si to 3 Si and 2 Ti; H to 1 Ti (×2)"}}, "at_the_top": {"bonds_to_the_slab_Å": {"N5–Si(s)": [1.77], "Si10–Si(s)": [2.59, 2.8, 2.89], "Si10–Ti(s)": [2.61, 2.69], "H11–Ti(s)": [1.89], "H13–Ti(s)": [1.89]}, "own_bonds_Å": {"C1–N5": 1.45, "N5–C6": 1.46, "Si10–H11": 1.64, "Si10–H12": 1.5, "Si10–H13": 1.61}, "bader_charge_e": -1.09, "bader_charges_e": {"C1": 0.33, "N5": -1.42, "C6": 0.33, "Si10": 1.49}, "work_function_eV": {"clean": 4.95, "with_it": 4.48}, "d_band_centre_of_the_bonded_atoms_when_clean_eV": 1.01, "largest_move_of_a_slab_atom_Å": 1.2, "wavenumbers_cm-1": "48i 94 107 128 166 186 193 242 262 285 294 512 517 556 675 712 936 1038 1063 1106 1149 1233 1265 1282 1375 1387 1410 1413 1424 1431 1451 1503 2109 2873 2878 2919 2925 2995 3011", "structure_Å": "C1 0.00 0.00 2.40; H2 -0.96 0.09 1.87; H3 0.09 -1.03 2.78; H4 -0.02 0.69 3.26; N5 1.11 0.35 1.52; C6 2.37 0.42 2.23; H7 2.61 -0.55 2.71; H8 2.32 1.19 3.03; H9 3.19 0.67 1.55; Si10 0.81 3.06 0.76; H11 2.45 2.97 0.76; H12 0.66 2.98 2.25; H13 0.74 4.67 0.69; Si(s) 0.95 0.45 -0.24; Si(s) 0.25 2.25 -1.95; Ti(s) 0.09 4.76 -1.08; Ti(s) 2.72 2.44 -1.03; Si(s) -1.51 2.69 -0.33"}}, "doubts": ["Some of these results are doubtful; see the notes after them."], "notes_on_the_results": {"doubts": ["SiH3N(CH3)2* moves an atom of the slab by 1.05 Å, so it doesn't simply lie on the face as that was cut.", "The top moves an atom of the slab by 1.2 Å, so it doesn't simply lie on the face as that was cut."]}, "run_times": ["a search for a fragment's poses with the learned potential PET-MAD (103 atoms): 1,850 s on 16 vCPUs (Intel Xeon).", "a search for a step's saddles with the learned potential PET-MAD (103 atoms): 1,934 s on 16 vCPUs (Intel Xeon).", "rev-vdW-DF2 search for a saddle and its ends in our DFT code, with the learned potential PET-MAD choosing the steps (103 atoms): 2,446 s on 16 vCPUs (Intel Xeon).", "rev-vdW-DF2 relaxation of a slab in our DFT code (90 atoms): 52 s on 16 vCPUs (Intel Xeon).", "rev-vdW-DF2 single point on a slab in our DFT code, with a search for lower electronic states, 3 runs (90 to 103 atoms): 31 to 297 s each on 16 vCPUs (AMD EPYC, Intel Xeon).", "r²SCAN+rVV10 single point on a slab in our DFT code, with a search for lower electronic states, 2 runs (90 to 103 atoms): 119 to 174 s each on 16 vCPUs (AMD EPYC).", "optB88-vdW single point on a slab in our DFT code, with a search for lower electronic states, 2 runs (90 to 103 atoms): 33 to 80 s each on 16 vCPUs (AMD EPYC).", "RPBE single point on a slab in our DFT code, with a search for lower electronic states, 2 runs (90 to 103 atoms): 44 to 53 s each on 16 vCPUs (AMD EPYC).", "searches for saddles and their ends with a learned potential, and not DFT (103 atoms): 33 s on one shared H100.", "rev-vdW-DF2 force constants of an adsorbate by finite differences in our DFT code, 3 runs (103 atoms): 330 to 1,234 s each on 16 vCPUs (AMD EPYC, Intel Xeon)."]}